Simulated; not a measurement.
{"formula": "Nd2Ti2O5S2", "space_group": "I4/mmm", "property": "point defect", "of": {"defect": "O on S's site"}, "method": {"name": "r²SCAN supercell at one k-point, searched from several starting structures in PBEsol, corrected for its size, and set against HSE06's band edges", "program": "VASP 6.6.1, with our DFT code for the band edges and the permittivity, and pydefect 0.10.1 for the correction", "known_error": "This sort of defect wasn't checked systematically, but donors' levels deeper than 0.1 eV were 0.4 eV from measured ones on average, and anion vacancies' 0.6 eV, and localised holes were up to 0.8 eV too deep; formation energies were 0.5 eV off for Schottky and Frenkel pairs, nearly all in halides, and a like calculation of neutral oxygen vacancies was 0.8 eV off."}, "notes": ["Charges from +2 to −2 were calculated, in a supercell of 99 atoms whose images lie 11.5 Å apart. There, at one mean-value k-point, away from Γ, VASP relaxed 16 defect structures with PBEsol, and then, with r²SCAN, the best at each charge that the defect held. A relaxation stops, often at its first step in the second functional, once it is predicted to gain under 4 meV more in the first or 8 meV in the second, and that gain is counted. One that runs out of steps may have up to 50 meV left. The size correction (after Kumagai and Oba) uses a static permittivity of 24 to 117 by axis.", "Aligned by the mean electrostatic potential, HSE06's valence-band top lies 0.37 eV below r²SCAN's, and its conduction-band bottom 0.45 eV above r²SCAN's, whose gap is 1.20 eV with the supercell's settings. The 4f electrons of Nd are held in the core, so any band edge, level or trapping that they would bring is left out. Unless it is said below, a deep level stays put while those edges move, so its depth changes by that edge's shift.", "O₂ is taken as no richer than at 1000 K and 1 bar, and all else is at 0 K.", "The remaining notes are on the crystal's structure and ground state.", "Nd is calculated as trivalent, with its 4f electrons held in the core, so their moment and levels are left out. Its PAW file is pslibrary's, regenerated with an added f projector that was set by agreement with VASP.", "The gap in r²SCAN is typically 20 to 30% too narrow, by our tests."], "caution": "Some of these results are doubtful; see the notes after them.", "structure": {"cell": {"a": 3.847, "c": 23.306}, "sites": [["Nd", "4e", 0, 0, 0.3349], ["Ti", "4e", 0, 0, 0.0769], ["O", "2a", 0, 0, 0], ["O", "8g", 0, 0.5, 0.0958], ["S", "4e", 0, 0, 0.2032]], "relaxed_in": "r²SCAN", "starting_structure": "a measured one from the Crystallography Open Database"}, "values": {"host_band_gap_eV": 2.03, "stable_charges": [1, 0], "transition_levels": [{"charges": "+1/0", "above_valence_band_eV": 0.01, "below_conduction_band_eV": 2.01}], "formation_energy_with_fermi_level_at_valence_band_top_eV": {"+1": 0.64, "0": 0.66}, "formation_energy_with_fermi_level_in_mid_gap_eV": 0.66, "growth_for_these_energies": {"favours_the_defect": "most", "chemical_potentials_from_elements_at_0_K_eV": {"O": -2.38, "S": 0.0}, "in_equilibrium_with": ["solid Nd₂Ti₂O₇ from the Materials Project"]}, "opposite_growth": {"chemical_potentials_from_elements_at_0_K_eV": {"O": -3.03, "S": -0.26}, "in_equilibrium_with": ["solid Nd₂S₃ from the Materials Project", "solid TiS₂ from the Materials Project"], "adds_to_formation_energy_eV": 0.39}, "unpaired_electrons": {"+1": 1, "0": 0}}, "ground_state": {"method": "r²SCAN", "program": "our DFT code", "energy_above_hull_meV_per_atom": 0, "magnetic_order_without_4f_moments": "none"}, "notes_on_the_results": {"notes": ["At the level (+1/0) the hole is localised on a pair of S that were 3.44 Å apart, though it is at the point of spreading. Its energy is taken from the orbital that it empties, in the distorted cell with that orbital filled, since r²SCAN would spread it out, and moves with the valence-band top from r²SCAN to HSE06. In our tests holes that spread this far over their neighbours came out 0.2 to 0.3 eV too deep in a cell of the usual size.", "At a charge of 0, it has 1 Ti at 2.06 Å, 4 Nd at 2.64 Å and 4 O at 2.65 Å, where S had 5 Nd at 2.86 to 3.07 Å, 1 Ti at 2.94 Å, 4 O at 3.16 Å and 4 S at 3.49 Å (of which 1 Nd is now 3.95 Å away and 4 S are now 3.92 Å away), and lies 0.8 Å off the site. At a charge of +1 the defect has the localised hole. It is shared by two S, which close from 3.44 to 3.00 Å and hold 30% of its orbital each.", "These further numbers aren't settled. The distortion that traps the hole costs 0.86 eV, so that its light would peak at 1.16 eV.", "With the Fermi level at the valence-band top, the formation energy is 3.56 eV at a charge of +2. By these runs that charge is never stable, and in a larger cell the defect may not keep it.", "At a charge of +1 the hole is no deeper than so loose a carrier can come out too deep, so it may not be localised at all. The level (+1/0) lies so near the valence-band top that the charge +1 may not be stable. An electron that might trap itself beside it wasn't sought. Only the nearest neighbours are listed, so longer bonds may be left out."]}, "run_times": {"this_property": ["Our DFT code, r²SCAN single point (11 atoms, 49 k-points): 8 s on 4 vCPUs (Intel Xeon).", "Our DFT code, HSE06 single point with band energies (11 atoms, 147 k-points, bands at 2 k-points): 2.1 min on 16 vCPUs (Intel Xeon).", "Our DFT code, r²SCAN single point with band energies (11 atoms, 144 k-points, bands at 4 k-points): 9 s on 4 vCPUs (Intel Xeon).", "Our DFT code, r²SCAN DFPT Γ-point phonons, permittivity and Born charges with their ground state (11 atoms, 128 k-points, 512-point k-mesh for the field's response in a reduced basis, 1,536-point k-mesh for the sum of the electric susceptibility): 11 min on 16 vCPUs (AMD EPYC).", "pydefect, finite-size charge corrections, 20 runs: 3 to 14 s each on 4 vCPUs, summing to 88 s.", "Its runs, timed or not, include those on the perfect crystal, and any on an element, but not those behind its hull of competing phases."]}}